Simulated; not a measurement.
{"stack_from_the_bottom_up": "Mo(110) | LiAl(110)", "subject": "The electrical resistance and the adhesion of a clean, sharp join of two conductors, as at the floor of a via in a chip's wiring.", "series": ["Sharp joins with Mo(110) (what changes is the other conductor, and with it the match of the lattices)", "Sharp joins with LiAl(110) (what changes is the other conductor, and with it the match of the lattices)"], "method": {"structure": "Plane-wave PAW r²SCAN in our DFT code, at 0 K, with a smooth cutoff centred on 450 eV and no spin–orbit coupling. The slab has 40 atoms and 28 Å², with vacuum beyond it and a dipole correction. Its crystals share one plane lattice, at which each bulk was relaxed along the normal. Each lead's outer planes keep that bulk's spacing, and the upper ones move as one block. The rest was relaxed with 28 k-points in the plane and 0.2 eV of Gaussian smearing, without spin.", "search": "The learned potentials PET-MAD-XS and PET-MAD proposed forms, in 360 relaxations and short anneals. Those varied each crystal's translation and twin, and the number of each lead's atoms at its face (by whole formula units), which come from or go to its bulk. 2 of 2 independent searches ended within 0.01 J/m² of PET-MAD's lowest. r²SCAN relaxed 2 forms, and the lowest that kept both leads' crystals whole is given. The faces, their terminations and orientation, and the repeat were chosen, and not searched. The interfaces were kept sharp, so mixing and reaction weren't tried.", "resistance": "Landauer transmission at zero bias between two semi-infinite perfect crystals, from plane-wave PAW DFT in our DFT code, in r²SCAN, PBEsol and LAK (the meta-GGA of Lebeda, Aschebrock and Kümmel), all on one structure. The junction's potential comes from a slab of 80 atoms, with about 15 Å or more of each crystal, k-points that span 57 Å or more, Fermi–Dirac occupations at 300 K and no search for lower electronic states. Each crystal's potential comes from a bulk run of its own. The plane waves fade out smoothly around 450 eV in r²SCAN, 300 eV in PBEsol and 570 eV in LAK. The conductance per area, G, is averaged over the electrons' energies at 300 K, with the atoms at rest, and is summed over 178 inequivalent k-points in r²SCAN, on a fixed mesh of 22×16. With G₁ and G₂ the perfect crystals' ballistic conductances, the specific resistance is 1/G − (1/G₁ + 1/G₂)/2, a formula that takes the arriving electrons' directions to be randomised. 1 fΩ m² is 10⁻¹⁵ Ω m².", "adhesion": "The work of adhesion parts two materials. A bare lead is left with a perfect, pure face, for which any atoms come from or go to its bulk. Each half keeps the stack's plane lattice, and was shaken and relaxed by r²SCAN, with no search for reconstructions. The energies are single points with 64 k-points and 0.15 eV of smearing, extrapolated to none, each with a search for lower electronic states, which tries other magnetic orders in r²SCAN only. PBEsol and RPBE use r²SCAN's structures, scaled evenly to their own mean volume of the two leads."}, "checks_and_errors": {"resistance": "This method missed its lab check. On sharp joins of 27 pairs of elemental metals, the main method differed from the resistances measured in cold, mostly sputtered multilayers by a factor of 1.8 on average, with 16 too high, and several off by over threefold. A magnet counted by a quarter of the sum of its two spins' resistances. Without the 4 pairs that mix most in those samples the mean factor was 1.6. Where two pairs' measurements differ by over 75%, it ordered them rightly 83% of the time. Through a layer of h-BN it was many orders of magnitude under the one measurement, whose transferred sheet may not have been in clean contact. We found no usable measurement for a conducting liner, a residue or a compound's join. As a second code, SIESTA with TBtrans repeated 88 of our smaller junctions in PBEsol, on the same structures and by the same formula. Of those, 53 had a liner or residue, and 81 were drawn at random. It gave no result on 2 more. It hadn't finished 2 more. Our DFT code's whole resistance differed from SIESTA's by a median 1.9%, and by at most 17%.", "adhesion": "Works of adhesion missed our lab check, on 12 similar pairs, nearly all with Cu. Clean cells at 0 K differed from the measurements, most of which were made hot, by 99% of their size on average (10 too high).", "our_tests_of_these_stacks": "In 12 stacks, longer leads with refined k-points moved the resistance by under 4%, but by 9% through graphene. In eight, denser k-points moved the work by under 1%. Relaxing 4 Å more of each lead moved the work by up to 3%, and the resistance by up to 4% in six joins and by 5, 9 and 21% through three crystalline films. In 12 joins drawn at random, a search of twice the effort from another seed found a form over 0.01 J/m² lower once, by 0.02 J/m². Another orientation can change both values far more. ", "limits": "A real join is often rough, mixed or contaminated. A small repeat has no widely spaced misfit dislocations, and fixes the crystals' orientation and strain."}, "layers_in_r²SCAN": {"lower Mo": {"crystal": "bcc", "surface_cells": 4, "principal_strains_in_the_plane_percent": [0.3, 0.3], "strain_along_the_normal_percent": -0.3}, "upper LiAl": {"crystal": "B32", "surface_cells": 1, "principal_strains_in_the_plane_percent": [-0.3, -0.3], "strain_along_the_normal_percent": 0.1, "least_angle_between_its_closest_rows_and_those_of_the_crystal_below_deg": 0}, "atoms_added_to_the_lower_and_the_upper_lead's_perfect_face": [0, 0]}, "resistance": {"by_method": {"r²SCAN": {"specific_resistance_fOhm_m2": 14.8, "conductance_per_fOhm_m2": 0.05576, "perfect_crystal's_ballistic_conductance_per_fOhm_m2": {"lower Mo": 1.16, "upper LiAl": 0.187}, "percent_of_channels_reflected": {"lower Mo": 95.2, "upper LiAl": 70.1}, "percent_that_must_reflect_for_want_of_a_channel_at_the_same_wavevector_of_this_cell": {"lower Mo": 84.0, "upper LiAl": 0.0}, "change_in_the_resistance_on_every_other_k_point_percent": -5.0}, "PBEsol": {"specific_resistance_fOhm_m2": 10.1, "conductance_per_fOhm_m2": 0.08037, "perfect_crystal's_ballistic_conductance_per_fOhm_m2": {"lower Mo": 1.19, "upper LiAl": 0.255}, "percent_of_channels_reflected": {"lower Mo": 93.2, "upper LiAl": 68.4}, "percent_that_must_reflect_for_want_of_a_channel_at_the_same_wavevector_of_this_cell": {"lower Mo": 78.0, "upper LiAl": 0.0}, "program's_estimate_of_the_k_sum's_error_in_the_conductance_percent": 0.9}, "LAK": {"specific_resistance_fOhm_m2": 19.4, "conductance_per_fOhm_m2": 0.04315, "perfect_crystal's_ballistic_conductance_per_fOhm_m2": {"lower Mo": 1.1, "upper LiAl": 0.15}, "percent_of_channels_reflected": {"lower Mo": 96.1, "upper LiAl": 71.3}, "percent_that_must_reflect_for_want_of_a_channel_at_the_same_wavevector_of_this_cell": {"lower Mo": 86.0, "upper LiAl": 0.0}, "program's_estimate_of_the_k_sum's_error_in_the_conductance_percent": 0.9}}, "range_across_methods_as_percent_of_their_mean": 63.3, "what_it_adds_to_a_via_of_10_by_10_nm_in_r²SCAN_ohm": 148, "specific_resistance_if_the_join_scattered_every_electron_at_random_from_r²SCAN's_leads_fOhm_m2": 3.11}, "adhesion": {"lower Mo | upper LiAl": {"work_of_adhesion_J_m2": {"r²SCAN": 3.29, "PBEsol": 3.42, "RPBE": 2.83}, "work_functions_of_the_parted_faces_in_r²SCAN_eV": {"lower half": 4.51, "upper half": 4.08}}}, "with_copper_for_comparison": {"Cu(111) | Mo(110)": {"specific_resistance_fOhm_m2": {"r²SCAN": 1.46, "PBEsol": 1.39, "LAK": 1.53}, "work_of_adhesion_J_m2": {"r²SCAN": 3.58, "PBEsol": 3.82, "RPBE": 2.85}}, "Cu(111) | LiAl(110)": {"specific_resistance_fOhm_m2": {"r²SCAN": 10.7, "PBEsol": 7.15, "LAK": 14.3}, "work_of_adhesion_J_m2": {"r²SCAN": 2.31, "PBEsol": 2.46, "RPBE": 1.8}}}, "bonds_and_charges_in_r²SCAN": {"lower Mo | upper LiAl": {"spacing_of_the_two_first_layers_A": 2.22, "their_ranges_of_heights_A": [0.08, 0.14], "pairs_of_the_two_materials": {"Mo-Li": {"shortest_A": 2.77, "within_3.28_A": {"per_nm2": 28.3, "mean_A": 3.0}}, "Mo-Al": {"shortest_A": 2.66, "within_3.19_A": {"per_nm2": 28.3, "mean_A": 2.88}}}, "atoms_at_the_interface": {"lower Mo": {"Mo": {"atoms": 4, "mean_bader_charge_e": -0.33}}, "upper LiAl": {"Li": {"atoms": 2, "mean_bader_charge_e": 0.84}, "Al": {"atoms": 2, "mean_bader_charge_e": -0.18}}}}, "the leads' deeper relaxed planes": {"lower Mo": {"Mo": {"atoms": 8, "mean_bader_charge_e": 0.02}}, "upper LiAl": {"Li": {"atoms": 4, "mean_bader_charge_e": 0.85}, "Al": {"atoms": 4, "mean_bader_charge_e": -0.87}}}, "net_bader_charge_e_per_nm2": {"lower Mo": -4.4, "upper LiAl": 4.4}}, "notes": ["In r²SCAN and LAK: a crystal has few channels. "], "structure": {"about": "The relaxed slab. Its first 8 atoms and its next 8 are perfect crystal, which the lower and the upper lead continue.", "cell_A": [[4.4708, 0.0, 0.0], [0.0, 6.3226, 0.0], [0.0, 0.0, 34.0]], "atoms_A": [["Mo", 0.0, 0.0, 8.721], ["Mo", 2.235, 4.742, 8.721], ["Mo", 0.0, 3.161, 8.721], ["Mo", 2.235, 1.581, 8.721], ["Mo", 0.0, 4.742, 6.5], ["Mo", 2.235, 3.161, 6.5], ["Mo", 0.0, 1.581, 6.5], ["Mo", 2.235, 0.0, 6.5], ["Li", -0.003, 1.581, 24.375], ["Li", 2.232, 3.16, 24.375], ["Al", -0.003, 4.741, 24.375], ["Al", 2.232, -0.001, 24.375], ["Li", 2.232, 4.742, 26.621], ["Li", -0.003, -0.002, 26.621], ["Al", 2.232, 1.58, 26.621], ["Al", -0.003, 3.16, 26.621], ["Mo", -0.001, 4.759, 15.312], ["Mo", 2.234, 3.189, 15.393], ["Mo", -0.001, 1.553, 15.393], ["Mo", 2.234, 6.306, 15.312], ["Mo", -0.001, 3.161, 13.181], ["Mo", 2.235, 1.581, 13.181], ["Mo", -0.001, 0.01, 13.15], ["Mo", 2.235, 4.732, 13.15], ["Mo", -0.001, 1.579, 10.951], ["Mo", 2.235, 0.003, 10.943], ["Mo", 0.0, 4.74, 10.943], ["Mo", 2.235, 3.164, 10.952], ["Li", 2.234, 4.801, 17.641], ["Li", -0.001, 6.263, 17.641], ["Al", 2.234, 1.505, 17.499], ["Al", -0.003, 3.237, 17.499], ["Li", -0.002, 1.62, 19.824], ["Li", 2.232, 3.121, 19.824], ["Al", -0.003, 4.716, 19.852], ["Al", 2.234, 0.026, 19.852], ["Li", 2.235, 4.744, 22.095], ["Li", 4.466, -0.003, 22.095], ["Al", 2.231, 1.574, 22.11], ["Al", -0.001, 3.167, 22.109]]}, "run_times": ["r²SCAN relaxation of a bulk crystal, in our DFT code (1 atoms): 4 s on 8 vCPUs (AMD EPYC).", "r²SCAN relaxation of a bulk crystal, in our DFT code (4 atoms): 10 s on 16 vCPUs (AMD EPYC).", "r²SCAN relaxation of the bulk crystals on their common plane lattice, in our DFT code (4 atoms): 90 s on 16 vCPUs (AMD EPYC).", "search for the stack's forms with the learned potentials PET-MAD-XS and PET-MAD, 2 runs (40 atoms): 158 to 160 s each on 16 vCPUs (AMD EPYC).", "r²SCAN relaxation of the stack, in our DFT code, 2 runs (40 atoms): 61 to 63 s each on 16 vCPUs (AMD EPYC).", "r²SCAN single point, in our DFT code, 3 runs (20 to 40 atoms): 51 to 230 s each on 16 vCPUs (AMD EPYC).", "r²SCAN relaxation of one of the parted halves, in our DFT code, 2 runs (20 atoms): 12 to 38 s each on 16 vCPUs (AMD EPYC, Intel Xeon).", "PBEsol relaxation of a bulk crystal, in our DFT code (1 atoms): 6 s on 8 vCPUs (AMD EPYC).", "PBEsol relaxation of a bulk crystal, in our DFT code (4 atoms): 23 s on 16 vCPUs (Intel Xeon).", "PBEsol single point, in our DFT code, 3 runs (20 to 40 atoms): 25 to 169 s each on 16 vCPUs (AMD EPYC, Intel Xeon).", "RPBE relaxation of a bulk crystal, in our DFT code (1 atoms): 6 s on 8 vCPUs (AMD EPYC).", "RPBE relaxation of a bulk crystal, in our DFT code (4 atoms): 20 s on 16 vCPUs (Intel Xeon).", "RPBE single point, in our DFT code, 3 runs (20 to 40 atoms): 45 to 153 s each on 16 vCPUs (AMD EPYC, Intel Xeon).", "r²SCAN transmission in our DFT code (80 atoms): 34 s on one H100.", "PBEsol transmission in our DFT code, 2 runs (80 atoms): 34 to 116 s each on one H100.", "LAK transmission in our DFT code, 2 runs (80 atoms): 41 to 215 s each on one H100."]}